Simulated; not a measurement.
{"formula": "C10H6N2O4", "space_group": "P-1", "property": "point defect", "of": {"defect": "Cl on O's site", "site": ["O", "2i", 0.293, 0.4278, 0.9242]}, "method": {"name": "r²SCAN+rVV10 supercell at one k-point, searched from several starting structures in PBEsol, relaxed in VASP, given its energies by single points in our DFT code, corrected for its size, and set against HSE06's band edges", "program": "VASP 6.6.1 for the supercells' structures, with our DFT code for their energies, our DFT code for the band edges and the permittivity, our DFT code for the search for higher spins, and pydefect 0.10.1 for the correction", "known_error": "Twenty donors' levels were 0.15 eV from measured ones on average, but the seven deeper than 0.1 eV were 0.4 off and the worst 1.4; formation energies were 0.5 eV off for Schottky and Frenkel pairs, nearly all in halides, and a like calculation of neutral oxygen vacancies was 0.8 eV off. All those tests but the oxygen vacancies' had VASP's energies for the supercells, and not our DFT code's. For those energies the cells weren't relaxed again in our DFT code, which would usually change the energies only slightly. A capture's relaxation and emission peak are more sensitive to that."}, "notes": ["Charges from +1 to −1 were calculated, in a supercell of 88 atoms whose images lie 9.2 Å apart. There, at one mean-value k-point, away from Γ, VASP relaxed twelve defect structures with PBEsol, and then, with r²SCAN+rVV10, the best at each charge that the defect held. A relaxation stops, often at its first step in the second functional, once it is predicted to gain under 4 meV more in the first or 8 meV in the second, and that gain is counted. One that runs out of steps may have up to 50 meV left. The size correction (after Kumagai and Oba) uses a static permittivity of 2.7 to 4.7 by axis. Of three sites it is on the one that is lowest at a charge of +1, by 0.23 and 0.33 eV in PBEsol. Its other charges were started only there, and on another site its levels may differ. Of the four sites that O has, only three were calculated.", "The remaining notes are on the crystal's structure and ground state.", "In a crystal of molecules, the gap in r²SCAN+rVV10 was typically 35 to 45% narrower than by G₀W₀ in our tests."], "caution": "Some of these results are doubtful; see the notes after them.", "values": {"host_band_gap_eV": 2.84, "stable_charges": [1, 0, -1], "transition_levels": [{"charges": "+1/0", "above_valence_band_eV": 0.69, "below_conduction_band_eV": 2.15}, {"charges": "0/-1", "above_valence_band_eV": 2.64, "below_conduction_band_eV": 0.19}], "formation_energy_with_fermi_level_at_valence_band_top_eV": {"+1": 0.15, "0": 0.84, "-1": 3.48}, "formation_energy_with_fermi_level_in_mid_gap_eV": 0.84, "growth_for_these_energies": {"chemical_potentials_from_elements_at_0_K_eV": {"Cl": -1.48, "O": -2.08}, "in_equilibrium_with": ["the phases into which the crystal would decompose, in its place", "elemental C", "solid C₃H₃O₃N₃ from the Materials Project", "solid NH₄HCO₃ from the Materials Project", "solid CO₂ from the Materials Project", "solid NH₄Cl from the Materials Project"]}, "unpaired_electrons": {"+1": 0, "0": 1, "-1": null}, "capture_of_a_carrier": {"charge_before": 1, "captures": "electron", "zero_phonon_line_eV": 2.14, "relaxation_energy_eV": 0.19, "mean_phonon_energy_meV": 135, "huang_rhys_factor": null, "classical_barrier_to_nonradiative_capture_eV": null, "emission_peak_if_radiative_eV": 1.95, "emission_width_at_300_K_eV": 0.38}}, "structure": {"cell": {"a": 7.494, "b": 7.036, "c": 9.085, "alpha": 111.64, "beta": 104.01, "gamma": 91.12}, "sites": [["C", "2i", 0.0243, 0.192, 0.2433], ["C", "2i", 0.0602, 0.3358, 0.177], ["C", "2i", 0.0997, 0.2274, 0.4065], ["C", "2i", 0.1722, 0.5161, 0.2766], ["C", "2i", 0.2165, 0.4107, 0.5133], ["C", "2i", 0.2526, 0.5579, 0.4452], ["C", "2i", 0.3006, 0.468, 0.6851], ["C", "2i", 0.3696, 0.7424, 0.5438], ["C", "2i", 0.417, 0.6471, 0.7798], ["C", "2i", 0.4511, 0.7816, 0.7063], ["H", "2i", 0.0009, 0.6967, 0.952], ["H", "2i", 0.0692, 0.1127, 0.4519], ["H", "2i", 0.0653, 0.95, 0.8345], ["H", "2i", 0.2041, 0.6288, 0.2285], ["H", "2i", 0.3965, 0.8512, 0.4907], ["H", "2i", 0.4818, 0.6819, 0.908], ["O", "2i", 0.2071, 0.159, 0.6979], ["O", "2i", 0.293, 0.4278, 0.9242], ["O", "2i", 0.3349, 0.0112, 0.0551], ["O", "2i", 0.4021, 0.9061, 0.2556], ["N", "2i", 0.2648, 0.3424, 0.7747], ["N", "2i", 0.4203, 0.0322, 0.1943]], "relaxed_in": "r²SCAN+rVV10", "starting_structure": "a measured one from the Crystallography Open Database"}, "ground_state": {"method": "r²SCAN+rVV10", "program": "our DFT code", "energy_above_hull_meV_per_atom": 511, "magnetic_order": "none"}, "notes_on_the_results": {"notes": ["Aligned by the mean electrostatic potential, HSE06's valence-band top lies 0.27 eV below r²SCAN+rVV10's, and its conduction-band bottom 0.41 eV above r²SCAN+rVV10's, whose gap is 2.16 eV with the supercell's settings. Unless it is said below, a deep level stays put while those edges move, so its depth changes by that edge's shift.", "The formation energies and levels are from single points in our DFT code with r²SCAN+rVV10, at the same k-point, on the structures that VASP relaxed: the perfect cell's and the defect's at charges of +1, 0 and −1. The elements' energies are our DFT code's too, as the chemical potentials are. The structures, the spins, the orbitals that decide which states count and the relaxation that follows a capture are VASP's. So are r²SCAN's own gap and band edges above.", "At a charge of +1, it has 1 N at 1.75 Å, where O had 1 N at 1.23 Å, and lies 0.3 Å off the site. At a charge of 0, with one unpaired electron and 65% of the atoms' spin on one O, one N and two C, it has 1 N at 1.79 Å, where O had 1 N at 1.23 Å, and lies 0.3 Å off the site. At a charge of −1, with two unpaired electrons and 49% of the atoms' spin on one N and one O, it has 4 H at 2.41 to 2.72 Å and 1 N at 2.48 Å, where O had 1 N at 1.23 Å and 3 H at 2.33 to 2.92 Å, and lies 0.6 Å off the site.", "By these energies the crystal can't form from H₂, N₂ and O₂ at 1000 K and 1 bar (−0.71 eV for H, −1.03 eV for N and −1.10 eV for O), so, of the growths that its competing phases allow, the one that needs the least of those gases is taken, whether or not it is the best. These energies put the crystal 511 meV per atom above its competing phases of other formulas, so it is taken as level with them, which narrows the chemical potentials' range or fixes them.", "Where a closed shell's last filled and first empty orbitals lay close in energy and were at least partly localised, our DFT code relaxed it in r²SCAN+rVV10 both without spin and as a triplet. For the charge of −1, where they lay 0.40 eV apart, the triplet was then relaxed in VASP too, and there it lies 0.06 eV lower than the closed shell, and so takes its place. So the spin at −1 is unsure in r²SCAN+rVV10. No state with opposed spins and no net moment was sought.", "At a charge of +1 the defect can capture an electron from the conduction-band bottom, which frees 2.14 eV. The atoms then move, by 0.9 amu^½ Å in mass-weighted distance, and give 0.19 eV to phonons, so the emission peaks at 1.95 eV. Of that relaxation, 0.08 eV is the correction for the cell's size, mostly for the ions' polarisation beyond it. The motion and its forces are only those within the cell. By the forces that set off that motion, the phonons' mean energy is 135 meV. That makes the band 0.38 eV wide at half its height in the cold, and 0.38 eV at 300 K. The classical barrier to capture and the Huang–Rhys factor are too sensitive to the small forces that were left on the initial structure to be given. Any error in HSE06's gap passes into these energies. Stiff modes rule the phonons' mean energy, and far softer ones the atoms' motion, so a Huang–Rhys factor made from that energy couldn't be trusted. In our tests in GaN, this method's emission peaks were 0.15 to 0.9 eV too low.", "No growth is in equilibrium with so unstable a crystal. Its own atoms' chemical potentials are on average 0.51 eV higher than those that are used, and one element's may be many times that, which would shift the formation energies, but not the levels. The supercell's shape and volume were held, and the strain around this Cl reaches its images, so the formation energies may be too high or too low.", "The level (0/−1) lies inside r²SCAN's own conduction band, and would leave the gap if it moved with that edge to HSE06's. Each charge's spin was chosen at a k-point that splits degenerate levels, and in PBEsol unless another came close there or a triplet was run as above, so a higher one may be the true one. Only the nearest neighbours are listed, so longer bonds may be left out. HSE06 often makes so wide a gap too narrow, by a few tenths of an eV or, in the widest, by over 2 eV, so levels may lie further from one edge or both than is given, and one just inside the true gap may be missed. The edges' error also passes into the formation energies of charged states, and of those with a shallow or localised carrier.", "The remaining notes are on the crystal's structure and ground state.", "The crystal's relaxation moved far from the starting structure.", "Its volume ends 10% smaller and its cell's b ends 9% shorter than in the measured structure from which it began. The calculation leaves out thermal and zero-point expansion."]}, "run_times": {"this_property": ["Our DFT code, r²SCAN single point, 2 runs (44 atoms): 10 s (96 k-points) and 11 s (36 k-points) on 16 vCPUs (AMD EPYC).", "Our DFT code, r²SCAN single point with band energies, 3 runs (44 atoms): from 11 s (48 k-points, bands at 4 k-points) to 17 s (36 k-points, bands at 69 k-points) on 16 vCPUs, summing to 40 s.", "Our DFT code, HSE06 single point with band energies (44 atoms, 36 k-points, bands at 3 k-points): 4.1 min on 32 vCPUs (Intel Xeon).", "Our DFT code, r²SCAN DFPT Γ-point phonons, permittivity and Born charges with their ground state (44 atoms, 36 k-points, further k-points of its own for the field's response): 2.9 min on 16 vCPUs (Intel Xeon).", "pydefect, finite-size charge corrections, 14 runs: 2 to 4 s each on 4 vCPUs, summing to 41 s.", "Our DFT code, r²SCAN+rVV10 relaxation of a supercell's atoms, to compare its spins, 2 runs (88 atoms, 1 k-point): 97 s (8 steps) and 6.2 min (spin-polarised, 12 steps) on 4 vCPUs (Intel Xeon).", "Our DFT code, r²SCAN+rVV10 single point, 4 runs (88 atoms, 1 k-point): from 16 s to 75 s (spin-polarised) on 4 vCPUs (Intel Xeon), summing to 2.7 min.", "Our DFT code, r²SCAN+rVV10 single point with band energies (44 atoms, 48 k-points, bands at 4 k-points): 37 s on 4 vCPUs (Intel Xeon).", "Its runs, timed or not, include those on the perfect crystal, and any on an element, but not those behind its hull of competing phases."]}}